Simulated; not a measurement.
{"formula": "Sr2ZnP2", "space_group": "Ibam", "property": "point defect", "of": {"defect": "Zn on P's site"}, "method": {"name": "HSE06 supercell at one k-point, with the atoms held where r²SCAN+rVV10 left them after a search in PBEsol, and corrected for its size", "program": "VASP 6.6.1, with our DFT code for the band gap and the permittivities, and pydefect 0.10.1 for the correction"}, "notes": ["Charges from +3 to −3 were calculated, in a supercell of 50 atoms whose images lie 11.6 Å apart. There, at one mean-value k-point, away from Γ, VASP relaxed 23 defect structures with PBEsol, and then, with r²SCAN+rVV10, the best at each charge that the defect held. A relaxation stops, often at its first step in the second functional, once it is predicted to gain under 4 meV more in the first or 8 meV in the second, and that gain is counted. One that runs out of steps may have up to 50 meV left. The size correction (after Kumagai and Oba) uses a static permittivity of 14 to 21 by axis."], "caution": "Some of these results are doubtful; see the notes after them.", "values": {"host_band_gap_eV": 1.4, "stable_charges": [3, 2, 1, 0, -1], "further_charges_may_be_stable": true, "transition_levels": [{"charges": "+3/+2", "above_valence_band_eV": 0.09, "below_conduction_band_eV": 1.31}, {"charges": "+2/+1", "above_valence_band_eV": 0.43, "below_conduction_band_eV": 0.97}, {"charges": "+1/0", "above_valence_band_eV": 0.98, "below_conduction_band_eV": 0.42}, {"charges": "0/-1", "above_valence_band_eV": 1.26, "below_conduction_band_eV": 0.14}]}, "structure": {"cell": {"a": 6.443, "b": 12.456, "c": 6.173}, "sites": [["Sr", "8j", 0.1912, 0.3594, 0], ["Zn", "4a", 0, 0, 0.25], ["P", "8j", 0.2089, 0.1109, 0]], "relaxed_in": "r²SCAN+rVV10", "starting_structure": "a calculated one from the Open Quantum Materials Database"}, "ground_state": {"method": "r²SCAN+rVV10", "program": "our DFT code", "energy_above_hull_meV_per_atom": 0, "magnetic_order": "none"}, "notes_on_the_results": {"notes": ["VASP then ran HSE06 on seven of the defect's structures and on the perfect cell, with the atoms held. Those are the states that were stable in r²SCAN or might become so, and the hybrid hasn't tested any other charge. The valence-band top is the perfect cell's highest level, moved by r²SCAN's step from its k-point to the true top, and the gap of 1.4 eV is HSE06's by our DFT code.", "As the Fermi level rises through the gap, the defect's charge goes from +3 to +2, then +1, then 0, then −1. (+3/+2) lies 0.09 eV above the valence-band top and 1.31 eV below the conduction-band bottom. (+2/+1) lies 0.43 eV above the valence-band top and 0.97 eV below the conduction-band bottom. (+1/0) lies 0.98 eV above the valence-band top and 0.42 eV below the conduction-band bottom. (0/−1) lies 1.26 eV above the valence-band top and 0.14 eV below the conduction-band bottom.", "Counting from the valence-band top, the study from r²SCAN+rVV10's energies, in the same gap, has (+3/+2) at 0.12 eV; (+2/+1) at 0.47 eV; (+1/0) at 0.88 eV; (0/−1) unsettled at 1.25 eV. That study's energy at a charge of 0 isn't plain r²SCAN's, whose self-interaction tends to spread a carrier. The trapped electron's energy is taken from its orbital, as calculated in the same structure without that carrier. Not all of that study's levels are settled.", "At a charge of −1, it has 2 Zn at 2.49 Å and 6 Sr at 3.15 to 3.34 Å, where P had 2 Zn at 2.47 Å and 6 Sr at 3.10 to 3.36 Å. At a charge of 0, with one unpaired electron and 38% of the atoms' spin on two Zn, it has 2 Zn at 2.52 Å and 6 Sr at 3.16 to 3.53 Å, where P had 2 Zn at 2.47 Å and 6 Sr at 3.10 to 3.36 Å. At a charge of +1, it has 2 Zn at 2.53 to 2.57 Å and 6 Sr at 3.22 to 3.53 Å, where P had 2 Zn at 2.47 Å and 6 Sr at 3.10 to 3.36 Å. At a charge of +2, with one unpaired electron and 54% of the atoms' spin on two Zn and one P, it has 2 Zn at 2.57 Å and 6 Sr at 3.28 to 3.53 Å, where P had 2 Zn at 2.47 Å and 6 Sr at 3.10 to 3.36 Å. At a charge of +3, it has 2 Zn at 2.61 Å and 6 Sr at 3.27 to 3.47 Å, where P had 2 Zn at 2.47 Å and 6 Sr at 3.10 to 3.36 Å.", "With self-interaction taken out, the study in r²SCAN traps an electron 0.52 eV from the conduction-band bottom, at a charge of 0. Methods can differ by half an eV or more on such a carrier, even on one structure.", "That near the valence-band top, and at so high a charge, (+3/+2) may not lie in the gap at all, given the error of the correction for the cell's size. Not every starting structure settled in the search for a distortion that traps an electron at a charge of +1, so a lower state at a charge of 0 may have been missed.", "No charge more positive than +3 was calculated, though it may reach one, so a level may be missing. Only the nearest neighbours are listed, so longer bonds may be left out.", "In r²SCAN another spin lay about as low at a charge of +1 and −1. The hybrid wasn't run with that spin, so such a charge may be more stable than it seems here.", "The remaining notes are on the crystal's structure and ground state.", "At its size, the gap in r²SCAN+rVV10 is typically 20 to 40% too narrow, by our tests, and can be under half the real one."], "on_the_method": {"known_error": "This sort of defect wasn't checked systematically, but donors' levels deeper than 0.1 eV were 0.3 eV from measured ones on average, and anion vacancies' 0.5 eV."}}, "run_times": {"this_property": ["Our DFT code, r²SCAN single point, 2 runs (10 atoms): 10 s (36 k-points) and 14 s (147 k-points) on 4 vCPUs (AMD EPYC).", "Our DFT code, r²SCAN single point with band energies, 2 runs (10 atoms, 36 k-points): 8 s (bands at 8 k-points) and 21 s (bands at 63 k-points) on 4 vCPUs (AMD EPYC).", "Our DFT code, HSE06 single point with band energies (10 atoms, 75 k-points, bands at 1 k-point): 2.1 min on 16 vCPUs (Intel Xeon).", "Our DFT code, r²SCAN single point with band energies (10 atoms, 75 k-points, bands at 4 k-points): 10 s on 4 vCPUs (Intel Xeon).", "Our DFT code, r²SCAN DFPT Γ-point phonons, permittivity and Born charges with their ground state (10 atoms, 96 k-points, further k-points of its own for the field's response): 40 s on 16 vCPUs (Intel Xeon).", "pydefect, finite-size charge corrections, 37 runs: 1 to 2 s each on 4 vCPUs, summing to 43 s.", "Its runs, timed or not, include those on the perfect crystal, and the semilocal search for the defect's structures."]}}